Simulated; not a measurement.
{"formula": "Ni3Se8", "space_group": "R-3", "property": "band gap", "method": {"name": "HSE06, without phonons or spin–orbit coupling", "program": "dft", "known_error": "In our tests HSE06 left no gap in two magnets that are measured to have one of about 1 eV or more."}, "notes": ["The calculation keeps the crystal's symmetry, so it could miss a gap that needs orbitals or charges to order, or atoms to pair.", "The remaining notes are on the crystal's structure and ground state.", "Without a U, r²SCAN can turn an insulating sulfide or selenide with moments into a metal, as r²SCAN did GaV₄S₈ in our tests, though most such metals had no gap in HSE06 either.", "r²SCAN can give a metal moments that are too large, or that the real one lacks, and can choose the wrong order."], "caution": "The crystal's structure or ground state is in some doubt; see the notes after the results.", "structure": {"cell": {"a": 8.518, "c": 10.164}, "sites": [["Ni", "9d", 0.5, 0, 0.5], ["Se", "6c", 0, 0, 0.1173], ["Se", "18f", 0.0158, 0.2611, 0.3711]], "relaxed_in": "r²SCAN", "starting_structure": "a calculated one, made by putting other elements into a structure from the Materials Project or the Crystallography Open Database and relaxing it with the learned potential PET-OMat"}, "values": {"band_gap_eV": 0.0}, "ground_state": {"method": "r²SCAN", "program": "dft", "energy_above_hull_meV_per_atom": 31, "band_gap_eV": 0.0, "magnetic_order": "ferrimagnetic", "kind_of_order_is_decided_in_this_method": false}, "notes_on_the_results": {"notes": ["Neither spin has a gap at the Fermi level in HSE06.", "The remaining notes are on the crystal's structure and ground state.", "The magnetic order is undecided, since most of the net moment is that of Ni spins, alone or in chains or layers, on which the other spins' couplings largely cancel, and no order was obtained that differs only in that these alternate.", "In its magnetic order, a distortion strains the crystal by up to 0.3%, which is averaged out in the structure that is given."]}, "run_times": {"this_property": ["HSE06 single point with band energies, 2 runs (11 atoms, 90 k-points, bands at 12 k-points, spin-polarised): 2.1 to 2.5 min each on 16 vCPUs.", "PBEsol+U single point, 6 runs (11 atoms, 16 k-points, spin-polarised): 6 to 20 s each on 4 vCPUs (Intel Xeon), summing to 73 s.", "PBEsol+U search for the lowest filling of the orbitals (11 atoms, 16 k-points, spin-polarised, light settings): 11 s on 4 vCPUs (Intel Xeon 6975P-C).", "Together these used 79 vCPU-minutes."]}}